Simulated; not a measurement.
{"formula": "Pu4AsBr5", "space_group": "C2/m", "property": "band gap", "method": {"name": "HSE06, without phonons or spin–orbit coupling", "program": "dft", "known_error": "In our tests HSE06 left no gap in two magnets that are measured to have one of about 1 eV or more."}, "notes": ["The calculation keeps the crystal's symmetry, so it could miss a gap that needs orbitals or charges to order, or atoms to pair.", "The remaining notes are on the crystal's structure and ground state.", "A partly filled 5f shell has several states in r²SCAN, and a calculation can end in one that is up to 0.1 eV per atom above the lowest, with another gap and another ranking of the magnetic orders. In our tests, r²SCAN's volumes for metals with moments on plutonium ran from 6% too small to 10% too large.", "The ground state's moments on plutonium are the spins alone, without the orbital moments that spin–orbit coupling brings. The real moments on plutonium, and their order, may be quite different, and in many such metals they vanish.", "DFT can miss strong correlation in the 5f bands of plutonium, so the real states at the Fermi level may be quite different.", "Without a U, r²SCAN+rVV10 can turn an insulating oxide or halide with moments into a metal.", "r²SCAN+rVV10 can give a metal moments that are too large, or that the real one lacks, and can choose the wrong order."], "caution": "Some of these results are doubtful; see the notes after them.", "values": {"band_gap_eV": 0.0}, "structure": {"cell": {"a": 17.863, "b": 4.042, "c": 8.569, "beta": 101.49}, "sites": [["Pu", "4i", 0.1684, 0, 0.0501], ["Pu", "4i", 0.4931, 0, 0.759], ["As", "2a", 0, 0, 0], ["Br", "2c", 0, 0, 0.5], ["Br", "4i", 0.3261, 0, 0.6845], ["Br", "4i", 0.3376, 0, 0.2158]], "relaxed_in": "r²SCAN+rVV10", "starting_structure": "a calculated one from the Alexandria database"}, "ground_state": {"method": "r²SCAN+rVV10", "program": "dft", "energy_above_hull_meV_per_atom": 17, "band_gap_eV": 0.0, "band_gap_with_spin_orbit_eV": 0.0, "magnetic_order": "antiferromagnetic", "kind_of_order_is_decided_in_this_method": false}, "notes_on_the_results": {"notes": ["HSE06's state is the lower of two that were found with the d or f orbitals filled differently, by 2 meV per atom.", "The remaining notes are on the crystal's structure and ground state.", "The magnetic order is undecided, since the lowest states are too close to rank with confidence."]}, "run_times": {"this_property": ["HSE06 single point with band energies, 3 runs (20 atoms, 24 k-points, bands at 7 k-points, spin-polarised): 27 to 99 min each on 32 vCPUs (Intel Xeon), summing to 3.7 h.", "PBEsol+U single point, 3 runs (20 atoms, 12 k-points, spin-polarised): 2.1 to 5.5 min each on 4 vCPUs (Intel Xeon), summing to 9.8 min.", "PBEsol+U search for the lowest filling of the orbitals (20 atoms, 12 k-points, spin-polarised, light settings): 7.2 min on 4 vCPUs (Intel Xeon).", "HSE06 single point with band energies, with its SCF unconverged, 2 runs (20 atoms, 24 k-points, bands at 7 k-points, spin-polarised): 5.1 to 7.6 min each on 32 vCPUs (Intel Xeon).", "Together these used 126 vCPU-hours."]}}